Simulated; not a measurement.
{"step": "Al(acac)I2* → Al(acac)I* + I*", "abbreviations": {"acac": "acetylacetonate, C5H7O2"}, "face": "θ-CuAl₂(101)", "about": "Part of a network of reactions for the thermal atomic layer deposition of CuAl2 on itself. The slab was cut from the crystal at rev-vdW-DF2's lattice (a = 6.044, c = 4.870 Å), and is 6.3 Å thick, with its lowest 42% of atoms held and Al and Cu outermost. In rev-vdW-DF2 its surface energy is 20% above that of the lowest face that was tried, (001), at chemical potentials midway between those of the film's equilibria with its two neighbouring solids. In rev-vdW-DF2's tests of this slab with Cl, CO and an adatom, a finer k-mesh than the energies' moved an energy of adsorption by up to 0.03 eV (2.5%), a wider cell (where the site was the same) by 0.01 eV (1.1%), and more held layers by 0.11 eV (10.4%), where the percentages are of those energies' mean size. By rev-vdW-DF2's static energies this ending would take up more Al even at the film's Al-poor limit, so a lone fragment here binds to a face that would probably be partly covered. The film is taken to be this form of the crystal, though it may grow in another, or be amorphous.", "method": "Plane-wave PAW DFT in our DFT code. rev-vdW-DF2 made the structures and vibrations, from starts that learned potentials proposed, and r²SCAN+rVV10, optB88-vdW and RPBE are single points on those structures. optB88-vdW is close kin to rev-vdW-DF2, so their agreement shows little, and RPBE has no dispersion, so it binds large fragments too weakly. A star marks what is adsorbed. Each fragment is alone in its cell on a clean face, where a film that grows is crowded and rough. Energies are electronic, with no zero-point energy unless they say so. The slab is Al64Cu32, with its lowest 40 atoms held, in a cell of 1.88 nm² by 25 Å, with a dipole correction. Its k-mesh is 2×2 shifted for structures and 2×2 shifted for energies, which are extrapolated from a Gaussian smearing of 0.2 eV. Each energy had a search for lower electronic states. rev-vdW-DF2's also tested for a magnet, and the other methods have spin only where it found one. Wavenumbers are with the slab held still, so by the reduced mass the stretch of a bond to one of its atoms is too low, by up to about half where that atom is much the lighter. Reactants and products are each at their lowest found, and apart, from runs that aren't among those timed here. Free molecules and solids were relaxed in rev-vdW-DF2 too, in cells and meshes of their own, and each method has one cutoff for them and the slab. Atoms count as bonded within 1.22 times the sum of their covalent radii plus 0.1 Å, and hollows of different stacking aren't told apart.", "search": "The learned potential PET-MAD began 18 scans and 40 guesses with the bonds half made, and refined the lowest, which it also tried at 24 other places. Another learned potential climbed from 32 copies of the lowest tops. DFT tried 3 of the lowest paths, and a lower one may exist. Moves between sites and conformers are taken to be faster than the step. One calculator jumped between all these structures, which is the likely cause of any warning on its trajectory's energy.", "known_errors": ["Against 15 barriers of small molecules on Ru, Rh, Ir and NiAl, derived from measurements (three are those of functionals that match molecular beams, one of them RPBE), the mean absolute error was 0.41 eV (46% of the mean size) in rev-vdW-DF2, 0.50 (55%) in r²SCAN+rVV10, 0.35 (39%) in optB88-vdW and 0.16 (18%) in RPBE. On average rev-vdW-DF2 put the 7 from the gas 0.56 eV (77%) too low, the 5 splittings on the surface 0.29 eV (31%) too low and the 3 recombinations 0.28 eV (22%) too high. In rev-vdW-DF2, 29 differences between them of over 0.2 eV (0.87 on average) were 58% off, and 86% had the right sign. So rev-vdW-DF2 missed our pass mark (0.2 eV and 25%, with differences under 50% off and 85% right in sign). RPBE met it. Trends between faces are barely tested. No measured case had a halogen, a precursor or a large ligand, or was on Mo or a silicide.", "In all 26 whole reactions that were checked against tabulated enthalpies (of metal halides, carbonyls and RuO₄), all four methods put the way from the gaseous precursor to the film too far uphill, by a mean 1.6 to 1.9 eV a molecule (47% to 57% of the mean size). Their spread doesn't show this error, and how it's shared among the steps is unknown.", "A random 162 steps were searched again on PET-MAD alone, about three times as hard and from another seed. In rev-vdW-DF2 its top was over 0.1 eV lower (about 14% of a typical barrier) in 24, and that much higher in 11. Only 10 of the lower ones were converged saddles that lead to the products, and those were at most 0.5 eV lower.", "As a test of the program alone, VASP made r²SCAN+rVV10 single points on the same structures for 1099 steps of smaller fragments without spin. Its barriers differed from our DFT code's by a mean 0.004 eV (0.6% of their mean size), and by at most 0.03."], "outcome": "In DFT a rough band between a minimum of the reactants and one of the products showed no saddle above both, so the top is the highest minimum on it.", "top_above_the_reactants_eV": {"r²SCAN+rVV10": -0.03, "optB88-vdW": -0.1, "RPBE": 0.06}, "top_above_the_free_molecule_eV": {"r²SCAN+rVV10": -1.29, "optB88-vdW": -1.41, "RPBE": 0.81, "signs": "differ, but only by RPBE's"}, "reaction_energy_eV": {"rev-vdW-DF2": -0.82, "r²SCAN+rVV10": -0.99, "optB88-vdW": -0.81, "RPBE": -0.86, "range": "0.18 eV, 21% of their mean size (0.18 eV without RPBE)", "signs": "agree"}, "rates": {"about": "By transition-state theory, at kT/h over the highest in free energy of the top and the two sides, with no tunnelling, diffusion or count of equivalent paths. Where two fragments meet, a constant is per site, and is to be multiplied by both coverages. The adsorbate's atoms vibrate harmonically on a rigid slab, with imaginary modes and those under 50 cm⁻¹ raised to that, which understates the entropy of what is loosely bound.", "°C": [200, 300, 400], "forward": {"rev-vdW-DF2_zero_point_change_to_the_top_eV": -0.01, "rev-vdW-DF2_prefactor_over_the_top_at_300_°C_per_s": "2.5e+13", "log10_rate_constant_per_s": {"rev-vdW-DF2": [13.0, 13.1, 13.1], "r²SCAN+rVV10": [13.0, 13.1, 13.1], "optB88-vdW": [13.0, 13.1, 13.1], "RPBE": [12.7, 12.9, 13.1], "range": [0.3, 0.2, 0.0], "range_without_RPBE": [0.0, 0.0, 0.0]}}, "backward": {"rev-vdW-DF2_zero_point_change_to_the_top_eV": -0.01, "rev-vdW-DF2_prefactor_over_the_top_at_300_°C_per_s": "2.0e+13", "log10_rate_constant_per_s": {"rev-vdW-DF2": [4.2, 5.8, 6.9], "r²SCAN+rVV10": [2.4, 4.3, 5.7], "optB88-vdW": [4.3, 5.9, 7.0], "RPBE": [3.5, 5.3, 6.6], "range": [1.9, 1.6, 1.3], "range_without_RPBE": [1.9, 1.6, 1.3]}}, "from_the_gas": {"about": "Of an ideal gas that is trapped at every collision, and then either leaves or takes this step, on 15 sites a nm².", "collisions_per_site_and_s_at_10_Pa": [4100.0, 3800.0, 3500.0], "log10_chance_per_collision": {"rev-vdW-DF2": [0.0, 0.0, 0.0], "r²SCAN+rVV10": [0.0, 0.0, 0.0], "optB88-vdW": [0.0, 0.0, 0.0], "RPBE": [-15.6, -13.9, -12.7], "range": [15.6, 13.9, 12.7], "range_without_RPBE": [0.0, 0.0, 0.0]}}}, "in_rev-vdW-DF2": {"apart": {"Al(acac)I2*": "C to 1 Cu; O to 1 Al (×2)", "Al(acac)I*": "Al to 2 Al and 1 Cu; O to 1 Al (×2); C to 1 Al", "I*": "I to 1 Al and 1 Cu"}, "along_the_path": {"before": {"eV_against_the_top_on_the_structures_mesh": 0.0, "parting_Al1–I17_Å": 2.85, "bonded": "Al to 3 Al and 1 Cu; O to 1 Al (×2); C to 1 Al; I to 1 Al (×2)"}, "top": {"eV_against_the_top_on_the_structures_mesh": 0.0, "parting_Al1–I17_Å": 2.85, "bonded": "Al to 3 Al and 1 Cu; O to 1 Al (×2); C to 1 Al; I to 1 Al (×2)"}, "after": {"eV_against_the_top_on_the_structures_mesh": -0.73, "parting_Al1–I17_Å": 4.12, "bonded": "Al to 2 Al and 1 Cu; O to 1 Al (×2); C to 1 Al; I to 1 Al and 1 Cu"}}, "at_the_top": {"bonds_to_the_slab_Å": {"Al1–Cu(s)": [2.35], "Al1–Al(s)": [2.92, 2.97, 3.04], "O7–Al(s)": [1.95], "C10–Al(s)": [2.12], "O15–Al(s)": [1.94], "I16–Al(s)": [2.97], "I17–Al(s)": [2.78]}, "own_bonds_Å": {"C2–C6": 1.49, "Al1–O7": 1.86, "C6–O7": 1.41, "C6–C8": 1.35, "C8–C10": 1.48, "C10–C11": 1.52, "Al1–O15": 1.86, "C10–O15": 1.47, "Al1–I16": 2.79, "Al1–I17": 2.85}, "bader_charge_e": -1.66, "bader_charges_e": {"Al1": 2.16, "C2": 0.04, "C6": 0.39, "O7": -1.46, "C8": -0.05, "C10": -0.1, "C11": 0.03, "O15": -1.43, "I16": -0.66, "I17": -0.68}, "work_function_eV": {"clean": 4.58, "with_it": 4.32}, "d_band_centre_of_the_bonded_atoms_when_clean_eV": -3.3, "largest_move_of_a_slab_atom_Å": 0.44, "wavenumbers_cm-1": "13 33 42 60 73 78 94 100 135 144 171 183 223 227 246 263 290 325 338 362 396 458 514 561 562 701 771 815 860 928 994 1011 1018 1051 1146 1170 1281 1351 1363 1409 1417 1428 1431 1634 2911 2919 2970 2975 2998 3039 3074", "structure_Å": "Al1 0.00 0.00 1.69; C2 -1.16 3.62 3.23; H3 -0.79 4.39 2.53; H4 -0.38 3.48 3.99; H5 -2.07 4.00 3.72; C6 -1.43 2.35 2.51; O7 -0.30 1.83 1.86; C8 -2.61 1.68 2.50; H9 -3.43 2.16 3.04; C10 -2.98 0.42 1.82; C11 -3.87 -0.44 2.71; H12 -4.79 0.10 2.98; H13 -4.16 -1.37 2.18; H14 -3.34 -0.72 3.63; O15 -1.80 -0.37 1.43; I16 2.60 0.55 2.55; I17 0.31 -2.67 2.64; Al(s) -1.74 -1.20 -0.33; Cu(s) 0.58 -0.01 -0.58; Al(s) 0.84 -2.33 -0.07; Al(s) 0.29 2.51 0.12; Al(s) -3.94 1.02 0.03; Al(s) 3.07 0.39 -0.38"}}, "notes": ["Whatever has over nine atoms other than H is in a wider cell than the rest. Each energy is taken against its own cell's clean slab.", "Another path has a saddle in rev-vdW-DF2, at +0.25 eV from this top.", "In RPBE the reactant lies above the free molecule at this structure, so that method's rates here mean little.", "No barrier was sought between the gas and its adsorbed state.", "In rev-vdW-DF2, optB88-vdW the top lies below the reactants or the products, so the barrier is only the rise to the higher of those."], "run_times": ["a search for a fragment's poses with the learned potential PET-MAD (113 atoms): 937 s on 16 vCPUs (Intel Xeon).", "a search for a step's saddles with the learned potential PET-MAD (113 atoms): 1,088 s on 16 vCPUs (AMD EPYC).", "rev-vdW-DF2 search for a saddle and its ends in our DFT code, with the learned potential PET-MAD choosing the steps, 2 runs (113 atoms): 1,147 to 1,907 s each on 16 vCPUs (AMD EPYC, Intel Xeon).", "rev-vdW-DF2 relaxation of a slab in our DFT code (96 atoms): 142 s on 16 vCPUs (Intel Xeon).", "rev-vdW-DF2 single point on a slab in our DFT code, with a search for lower electronic states, 3 runs (96 to 113 atoms): 40 to 474 s each on 16 vCPUs (Intel Xeon).", "r²SCAN+rVV10 single point on a slab in our DFT code, with a search for lower electronic states, 2 runs (96 to 113 atoms): 136 to 527 s each on 16 vCPUs (Intel Xeon).", "optB88-vdW single point on a slab in our DFT code, with a search for lower electronic states, 2 runs (96 to 113 atoms): 31 to 59 s each on 16 vCPUs (AMD EPYC).", "RPBE single point on a slab in our DFT code, with a search for lower electronic states, 2 runs (96 to 113 atoms): 27 to 58 s each on 16 vCPUs (AMD EPYC, Intel Xeon).", "searches for saddles and their ends with a learned potential, and not DFT (113 atoms): 16 s on one shared H100.", "rev-vdW-DF2 force constants of an adsorbate by finite differences in our DFT code, 3 runs (113 atoms): 740 to 1,355 s each on 16 vCPUs (AMD EPYC, Intel Xeon)."]}